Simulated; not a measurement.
{"formula": "CoSeS", "space_group": "Pmn2_1", "property": "band gap", "method": {"name": "HSE06, without phonons or spin–orbit coupling", "program": "dft", "known_error": "In our tests HSE06 and r²SCAN disagreed on which magnets are half-metals, as on Co₂MnSi and Co₂FeSi, and we have no test of one spin's gap against measurement."}, "notes": ["HSE06 exaggerates a metal's splitting of the spins, and can make a half-metal of one that really has no such gap, or no moments.", "The calculation keeps the crystal's symmetry, so it could miss a gap that needs orbitals or charges to order, or atoms to pair.", "The remaining notes are on the crystal's structure and ground state.", "Without a U, r²SCAN can turn an insulating sulfide or selenide with moments into a metal, as r²SCAN did GaV₄S₈ in our tests, though most such metals had no gap in HSE06 either.", "r²SCAN can give a metal moments that are too large, or that the real one lacks, and can choose the wrong order."], "structure": {"cell": {"a": 3.571, "b": 4.697, "c": 5.68}, "sites": [["Co", "2a", 0, 0.2342, 0], ["Se", "2a", 0, 0.4478, 0.3817], ["S", "2a", 0, 0.0521, 0.6234]], "relaxed_in": "r²SCAN", "starting_structure": "a calculated one from the Alexandria database"}, "values": {"band_gap_eV": 0.0, "gap_of_one_spin_eV": 2.4}, "ground_state": {"method": "r²SCAN", "program": "dft", "energy_above_hull_meV_per_atom": 22, "band_gap_eV": 0.0, "magnetic_order": "ferromagnetic"}, "notes_on_the_results": {"notes": ["It is a half-metal in HSE06: the minority spin has a gap of 2.40 eV, with the Fermi level about 1.1 eV above the gap's lower edge.", "In r²SCAN it is a half-metal too."]}, "run_times": {"this_property": ["HSE06 single point with band energies, 2 runs (6 atoms, 192 k-points, bands at 11 k-points, spin-polarised): 60 to 62 s each on 16 vCPUs (AMD EPYC).", "PBEsol+U single point, 2 runs (6 atoms, 36 k-points, spin-polarised): 6 s each on 4 vCPUs (AMD EPYC).", "PBEsol+U search for the lowest filling of the orbitals (6 atoms, 36 k-points, spin-polarised, light settings): 9 s on 4 vCPUs (AMD EPYC).", "Together these used 34 vCPU-minutes."]}}